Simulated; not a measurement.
{"formula": "VFe2Ni", "space_group": "P4/mmm", "property": "plasma frequency and Fermi velocity", "method": {"name": "r²SCAN", "program": "The DFT code and BoltzTraP2 26.3.1", "known_error": "In our tests on 28 metals, its plasma frequencies missed the measured ones by 13% in the median and were mostly too high, most of all in the magnets Fe and FeSn, at 1.7 and 2.6 times the measured."}, "notes": ["BoltzTraP2 interpolated the bands from 385 irreducible k-points. The sums over the Fermi surface are at 300 K, without spin–orbit coupling. The plasma frequency is Drude's, unscreened. All electrons are taken to have one mean free path λ, which isn't calculated. Correlations that make electrons heavier are left out.", "These are the figures of the magnetic order that is given, and can change much with that order.", "The remaining notes are on the crystal's structure and ground state.", "r²SCAN puts the magnetic metals Cr, Fe and Co too low in energy beside many of their compounds, so one that has been made can seem unstable, most of all where that element is among its competing phases.", "r²SCAN can give a metal moments that are too large, or that the real one lacks, and can choose the wrong order."], "caution": "The crystal's structure or ground state is in some doubt; see the notes after the results.", "structure": {"cell": {"a": 3.603, "c": 3.58}, "sites": [["V", "1a", 0, 0, 0], ["Fe", "2e", 0, 0.5, 0.5], ["Ni", "1c", 0.5, 0.5, 0]], "relaxed_in": "r²SCAN", "starting_structure": "a calculated one from the Alexandria database"}, "values": {"plasma_frequency_eV": 4.25, "rms_fermi_velocity_1e5_m_per_s": 3.96, "resistivity_times_mean_free_path_1e-16_ohm_m2": 11.9, "lowest_plasma_frequency_eV": 4.14, "highest_plasma_frequency_eV": 4.3, "resistivity_times_mean_free_path_along_best_axis_1e-16_ohm_m2": 11.5, "resistivity_times_mean_free_path_along_worst_axis_1e-16_ohm_m2": 12.7, "spin_polarisation_of_current_percent": -48}, "ground_state": {"method": "r²SCAN", "program": "dft", "energy_above_hull_meV_per_atom": 55, "magnetic_order": "ferrimagnetic"}, "notes_on_the_results": {"notes": ["The plasma frequency is 4.30 eV in the ab plane and 4.14 along c, with a root mean square of 4.25.", "The resistivity times λ is 11.5 × 10⁻¹⁶ Ω m² in the ab plane and 12.7 along c, with a harmonic mean of 11.9.", "The mean plasma frequency is 2.17 eV for the majority spin and 3.65 eV for the minority spin, which add in squares. In these sums the two spins have 0.03 and 0.48 states per eV and atom, with root-mean-square velocities of 8.50 and 3.51 × 10⁵ m/s. With one relaxation time, the current's spin polarisation is 48%, in favour of the minority spin.", "The remaining notes are on the crystal's structure and ground state.", "Learned potentials relaxed some other structures of this formula and put them higher, and DFT didn't calculate them, so one may still be lower."]}, "run_times": {"this_property": ["r²SCAN single point with band energies (4 atoms, 4,212 k-points, bands at 150 k-points, spin-polarised): 30 s on 4 vCPUs (AMD EPYC).", "r²SCAN single point with band energies, 2 runs (4 atoms, 4,212 k-points, spin-polarised): 10 s (bands at 385 k-points) and 12 s (bands at 320 k-points) on 16 vCPUs (AMD EPYC).", "BoltzTraP2, band interpolation and Boltzmann transport, 2 runs (4 atoms, 9 bands): 19 s (150 irreducible k-points) and 25 s (385 irreducible k-points) on 4 vCPUs (AMD EPYC).", "Together these used 11 vCPU-minutes."]}}